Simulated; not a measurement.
{"formula": "AlF3", "space_group": "P4/nmm", "property": "point defect", "of": {"defect": "Ti on Al's site", "site": ["Al", "2c", 0.25, 0.25, 0.0907]}, "method": {"name": "r²SCAN supercell at one k-point, searched from several starting structures in PBEsol, corrected for its size, and set against HSE06's band edges", "program": "VASP 6.6.1, with our DFT code for the band edges and the permittivity, and pydefect 0.10.1 for the correction", "known_error": "Twenty-nine levels of Ti to Cu, nearly all in tetrahedral semiconductors, were 0.2 eV from measured ones on average, but both in gaps of over 3.5 eV were 0.8 too high; formation energies were 0.5 eV off for Schottky and Frenkel pairs, nearly all in halides, and a like calculation of neutral oxygen vacancies was 0.8 eV off."}, "notes": ["Only the nearest neighbours are listed, so longer bonds may be left out.", "The remaining notes are on the crystal's structure and ground state.", "A real form can lie above another if it is made at high pressure or temperature. DFT can also misrank two forms, as r²SCAN puts rutile above anatase, and hcp Co above bcc.", "The gap of a halide in r²SCAN is typically 25 to 35% too narrow, by our tests."], "caution": "Some of these results are doubtful; see the notes after them.", "structure": {"origin_choice": 2, "cell": {"a": 10.2, "c": 7.188}, "sites": [["Al", "2c", 0.25, 0.25, 0.0907], ["Al", "2c", 0.25, 0.25, 0.5876], ["Al", "4d", 0, 0, 0], ["Al", "8i", 0.25, 0.5864, 0.6715], ["F", "2c", 0.25, 0.25, 0.3378], ["F", "2c", 0.25, 0.25, 0.8412], ["F", "4f", 0.75, 0.25, 0.2448], ["F", "8h", 0.1267, 0.8733, 0.5], ["F", "8i", 0.25, 0.0764, 0.5887], ["F", "8j", 0.1212, 0.1212, 0.0909], ["F", "16k", 0.0516, 0.6225, 0.1629]], "relaxed_in": "r²SCAN", "starting_structure": "a measured one from the Crystallography Open Database"}, "values": {"stable_charges": null, "transition_levels": null}, "ground_state": {"method": "r²SCAN", "program": "our DFT code", "energy_above_hull_meV_per_atom": 23, "magnetic_order": "none"}, "notes_on_the_results": {"notes": ["Charges from +1 to −1 were calculated, in a supercell of 128 atoms whose images lie 12.5 Å apart. There, at one mean-value k-point, away from Γ, VASP relaxed 14 defect structures with PBEsol, and then, with r²SCAN, the best at each charge that the defect held. A relaxation stops, often at its first step in the second functional, once it is predicted to gain under 4 meV more in the first or 8 meV in the second, and that gain is counted. One that runs out of steps may have up to 50 meV left. The size correction (after Kumagai and Oba) uses a static permittivity of 4.4 to 4.8 by axis. Of three sites it is on the one that is lowest at a charge of +1, by 0.63 and 0.81 eV in PBEsol. Its other charges were started only there, and on another site its levels may differ. Of the four sites that Al has, only three were calculated.", "The band edges are HSE06's, by our DFT code, 10.0 eV apart. Aligned by the mean electrostatic potential, HSE06's valence-band top lies 1.17 eV below r²SCAN's, and its conduction-band bottom 0.25 eV above r²SCAN's, whose gap is 8.61 eV with the supercell's settings. Unless it is said below, a deep level stays put while those edges move, so its depth changes by that edge's shift.", "The defect's levels aren't settled, since at a charge of −1 a run didn't finish or didn't settle.", "The study goes on without counting those runs of the defect, so none of the numbers below is settled. That leaves no calculated state at a charge of −1, though one there may be stable. It may lie far lower, so any formation energy below may be far too high, and any charge beyond those that were calculated is a guess. As the Fermi level rises through the gap, the defect's charge goes from +1 to 0. (+1/0) lies 4.93 eV above the valence-band top and 5.09 eV below the conduction-band bottom. A missing state could only deepen the donor level.", "At a charge of +1, it has 6 F at 1.84 to 1.89 Å, where Al had 6 F at 1.78 to 1.86 Å. At a charge of 0, with one unpaired electron and 94% of the atoms' spin on one Ti, it has 6 F at 1.88 to 2.02 Å, where Al had 6 F at 1.78 to 1.86 Å.", "Formation energy, not settled: 0.13 eV with the Fermi level in mid-gap (−4.81 eV at the valence-band top and 0.13 eV at the conduction-band bottom), under the conditions of growth that favour the defect most, with chemical potentials, counted from the elements at 0 K, of −0.18 eV for Ti and −0.97 eV for Al, in equilibrium with solid TiF₃ from the Materials Project. Where the energy is below zero, the defect would form until it had moved the Fermi level.", "At a charge of +1 the defect can capture an electron from the conduction-band bottom, which frees 5.09 eV. Its luminescence isn't settled, since its levels aren't, so these numbers are only for information. The atoms then move, by 1.7 amu^½ Å in mass-weighted distance, and give 1.76 eV to phonons, so the emission peaks at 3.33 eV. Of that relaxation, 0.57 eV is the correction for the cell's size, mostly for the ions' polarisation beyond it. The motion and its forces are only those within the cell. By the forces that set off that motion, the phonons' mean energy is 80 meV, and so the Huang–Rhys factor is 22. That makes the band 0.89 eV wide at half its height in the cold, and 0.93 eV at 300 K. The two states' parabolas cross 1.6 eV up, which is the classical barrier to capture without light. Any error in HSE06's gap passes into these energies.", "At a charge of −1 at least one starting structure didn't settle, or rearranged the whole cell, and is left out. Where Ti has a partly filled d or f shell, its levels are less sure, since r²SCAN misplaces such a shell.", "The remaining notes are on the crystal's structure and ground state.", "The crystal lies 23 meV per atom above another structure of this formula, a measured one (COD 1000467) in space group R-3c."]}, "run_times": {"this_property": ["Our DFT code, r²SCAN single point (64 atoms, 16 k-points): 34 s on 4 vCPUs (AMD EPYC).", "Our DFT code, HSE06 single point (64 atoms, 8 k-points): 1.8 min on 32 vCPUs (AMD EPYC).", "Our DFT code, r²SCAN single point with band energies (64 atoms, 36 k-points, bands at 4 k-points): 17 s on 16 vCPUs (AMD EPYC).", "Our DFT code, r²SCAN DFPT Γ-point phonons, permittivity and Born charges with their ground state (64 atoms, 16 k-points, further k-points of its own for the field's response): 3.8 min on 16 vCPUs (AMD EPYC).", "pydefect, finite-size charge corrections, 11 runs: 2 to 3 s each on 4 vCPUs (AMD EPYC), summing to 26 s.", "Its runs, timed or not, include those on the perfect crystal, and any on an element, but not those behind its hull of competing phases."]}}